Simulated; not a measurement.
{"formula": "TlAcSeS", "space_group": "R3m", "property": "spin–orbit splittings at the band edges", "method": {"name": "r²SCAN with spin–orbit coupling", "program": "dft", "known_error": "In our tests on 11 semiconductors with no atom heavier than tellurium, r²SCAN's split-off energies were typically 5% under the measured ones (in Carrier and Wei, arXiv:cond-mat/0403409), while its gaps are usually too narrow, and its spin splittings have had only one test against measurement (Sakano et al., arXiv:1205.3005)."}, "notes": ["The bands, and so the gap, were made self-consistent with spin–orbit coupling, with no atom moved.", "Coordinates of k are in the reciprocal axes of the conventional cell.", "The remaining notes are on the crystal's structure and ground state.", "The gap in r²SCAN+rVV10 is typically 20 to 30% too narrow, by our tests.", "With spin–orbit coupling a gap in r²SCAN+rVV10 is usually too narrow, so it needn't be nearer the real one than the gap without."], "values": {"r²SCAN_gap_without_the_coupling_eV": 2.37, "r²SCAN_gap_with_the_coupling_eV": 2.25, "valence_top_at": "zone-boundary point k = (0, 0, 1.5)", "conduction_bottom_at": "zone-boundary point k = (0, 0, 1.5)", "valence_spin_splitting_meV": 0, "valence_spin_splitting_coefficient_α_eV_Å": 0.06, "conduction_spin_splitting_meV": 0, "conduction_spin_splitting_coefficient_α_eV_Å": 0.09}, "structure": {"cell": {"a": 4.477, "c": 22.332}, "sites": [["Tl", "3a", 0, 0, 0], ["Ac", "3a", 0, 0, 0.4966], ["Se", "3a", 0, 0, 0.2424], ["S", "3a", 0, 0, 0.764]], "relaxed_in": "r²SCAN+rVV10", "starting_structure": "a calculated one from the Alexandria database"}, "ground_state": {"method": "r²SCAN+rVV10", "program": "dft", "energy_above_hull_meV_per_atom": 49, "magnetic_order": "none"}, "notes_on_the_results": {"notes": ["Without the coupling, neither edge is a threefold level that lies clear of the other bands, so no split-off energy is given.", "Spins at the valence edge: the band's two branches lie within 1 meV of each other. Near the zone-boundary point k = (0, 0, 1.5) they part by 2αk, with a linear coefficient α of 0.06 eV Å across [0 0 1] and next to nothing along it. The spins circle round the point at right angles to k, in Rashba's pattern. Their component along any one axis makes up at most 50% of their squared length, with each direction of k weighted by its splitting squared. Rashba's pattern makes up 100% of the spins' squared length, with the same weights.", "Spins at the conduction edge: the band's two branches lie within 1 meV of each other. Near the zone-boundary point k = (0, 0, 1.5) they part by 2αk, with a linear coefficient α of 0.09 eV Å across [0 0 1] and next to nothing along it. The spins circle round the point at right angles to k, in Rashba's pattern. Their component along any one axis makes up at most 50% of their squared length, with each direction of k weighted by its splitting squared. Rashba's pattern makes up 100% of the spins' squared length, with the same weights."]}, "run_times": {"this_property": ["r²SCAN single point, 2 runs (4 atoms): 5 s (75 k-points) and 19 s (338 k-points) on 4 vCPUs.", "r²SCAN single point with band energies, 3 runs (4 atoms, 75 k-points): from 9 s (bands at 11 k-points) to 11 s (bands at 23 k-points) on 4 vCPUs, summing to 31 s.", "r²SCAN+SOC single point with band energies (4 atoms, 75 k-points, with a search for the band edges over many further k-points): 25 s on 16 vCPUs (AMD EPYC).", "Together these used 10 vCPU-minutes."]}}